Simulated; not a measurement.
{"formula": "CsInF4·2H2O", "space_group": "C2/c", "property": "spin–orbit splittings at the band edges", "method": {"name": "r²SCAN with spin–orbit coupling", "program": "dft", "known_error": "In our tests on 11 semiconductors with no atom heavier than tellurium, r²SCAN's split-off energies were typically 5% under the measured ones (in Carrier and Wei, arXiv:cond-mat/0403409), while its gaps are usually too narrow, and its spin splittings have had only one test against measurement (Sakano et al., arXiv:1205.3005)."}, "notes": ["The bands, and so the gap, were made self-consistent with spin–orbit coupling, with no atom moved.", "The crystal has an inversion, which with time reversal keeps every level twofold, so no band's spins are split.", "Coordinates of k are in the reciprocal axes of the conventional cell.", "The remaining notes are on the crystal's structure and ground state.", "The gap in r²SCAN is typically 20 to 30% too narrow, by our tests."], "structure": {"cell": {"a": 12.264, "b": 6.842, "c": 9.277, "beta": 124.09}, "sites": [["Cs", "4e", 0, 0.2223, 0.25], ["In", "4c", 0.25, 0.25, 0], ["O", "8f", 0.1303, 0.3585, 0.7343], ["H", "8f", 0.0512, 0.2796, 0.6506], ["H", "8f", 0.1743, 0.4021, 0.6762], ["F", "8f", 0.0781, 0.1653, 0.9751], ["F", "8f", 0.2344, 0.4726, 0.5785]], "relaxed_in": "r²SCAN", "starting_structure": "a calculated one from the Open Quantum Materials Database"}, "values": {"r²SCAN_gap_without_the_coupling_eV": 5.9, "r²SCAN_gap_with_the_coupling_eV": 5.9, "valence_top_at": "zone-boundary point k = (1, 0, 0)", "conduction_bottom_at": "Γ", "valence_spin_splitting_meV": 0, "valence_spin_splitting_coefficient_α_eV_Å": 0, "conduction_spin_splitting_meV": 0, "conduction_spin_splitting_coefficient_α_eV_Å": 0}, "ground_state": {"method": "r²SCAN", "program": "dft", "energy_above_hull_meV_per_atom": 0, "magnetic_order": "none"}, "notes_on_the_results": {"notes": ["Without the coupling, neither edge is a threefold level that lies clear of the other bands, so no split-off energy is given."]}, "run_times": {"this_property": ["r²SCAN+SOC single point with band energies (24 atoms, 36 k-points, with a search for the band edges over many further k-points): 17 s on 16 vCPUs (Intel Xeon)."]}}